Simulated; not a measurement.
{"series": "Permittivity and gap: perovskite ATiO₃ with 5 Sn for Ti in 8 formula units, with its cations in a quasi-random order, stress-free", "what_changes": "A", "about": "These values are gathered from the members' own records, and the series may have further members that aren't given here. A pair of members is compared in the methods that have both. The methods disagree on it if two put it in opposite orders, each by more than any stated margin, and it's otherwise too close to tell if one is within that margin. Signs are counted likewise. A percentage is null where the mean size is within the margin. Agreement between methods doesn't show that they're right.", "quantities": [{"quantity": "1000 over the mean static permittivity", "methods_and_checks": [{"for": ["Ba"], "about": "DFT in VASP at 0 K, in small ordered cells, from structures that the learned potential PET-MAD proposed. Each functional has its own relaxations. A ferroelectric cell's permittivity is that of one frozen domain. So a dopant or strain that makes it more polar can lower it here, and yet raise it at room temperature, by bringing the Curie point nearer. No such permittivity has a check against measurements. Of the checks against measurements that bear on such cells, r²SCAN+rVV10 passed 2 and missed 1, as the members' records say. It missed the check of changes with doping and alloying. A doped cell is one arrangement in one shape of cell, either of which can decide the sign of a change."}, {"for": ["Ca"], "about": "DFT in VASP at 0 K, in small ordered cells, from structures that the learned potential PET-MAD proposed. Each functional has its own relaxations. A ferroelectric cell's permittivity is that of one frozen domain. So a dopant or strain that makes it more polar can lower it here, and yet raise it at room temperature, by bringing the Curie point nearer. No such permittivity has a check against measurements. Of the checks against measurements that bear on such cells, r²SCAN+rVV10 passed 2 and missed 1, as the members' records say. It missed the check of changes with doping and alloying. A doped cell is one arrangement in one shape of cell, either of which can decide the sign of a change. Undoped CaTiO₃'s permittivity in r²SCAN+rVV10 is about 290 to 590 along its axes, against a measured 170 at room temperature (quoted by Železný and others)."}, {"for": ["Sr"], "about": "DFT in VASP at 0 K, in small ordered cells, from structures that the learned potential PET-MAD proposed. Each functional has its own relaxations. A ferroelectric cell's permittivity is that of one frozen domain. So a dopant or strain that makes it more polar can lower it here, and yet raise it at room temperature, by bringing the Curie point nearer. No such permittivity has a check against measurements. Of the checks against measurements that bear on such cells, r²SCAN+rVV10 passed 2 and missed 1, as the members' records say. It missed the check of changes with doping and alloying. A doped cell is one arrangement in one shape of cell, either of which can decide the sign of a change. Undoped SrTiO₃ is slightly ferroelectric here in r²SCAN+rVV10 and PBEsol, but not in the LDA, so a change that undoes this can raise its permittivity. The real crystal isn't polar even when cold, because of its ions' quantum motion, which is left out here."}], "members": [{"member": "Ba", "note": "As the cell repeats, its remaining Ti atoms form endless sheets of sites under 4 Å apart. By formal charges, its ions' shifts give a polarisation in µC/cm² of 7.7 in r²SCAN+rVV10, 8.1 in PBEsol and 7.2 in the LDA.", "r²SCAN+rVV10": 40.8, "PBEsol": 35.6, "LDA": 37.3}, {"member": "Ca", "note": "As the cell repeats, its remaining Ti atoms form endless sheets of sites under 4 Å apart. By formal charges, its ions' shifts give a polarisation in µC/cm² of 4.9 in r²SCAN+rVV10, 5.4 in PBEsol and 3.9 in the LDA. Its own record lists a doubt.", "r²SCAN+rVV10": 36.6, "PBEsol": 35.7, "LDA": 31.5}, {"member": "Sr", "note": "As the cell repeats, its remaining Ti atoms form endless sheets of sites under 4 Å apart. By formal charges, its ions' shifts give a polarisation in µC/cm² of 5.3 in r²SCAN+rVV10, 5.9 in PBEsol and 4.2 in the LDA. Its own record lists a doubt.", "r²SCAN+rVV10": 30.6, "PBEsol": 32.8, "LDA": 27.6}], "agreement": {"margin": 0.5, "all methods": {"on_each_member's_sign": {"agree": 3, "disagree": 0}, "on_each_pair's_order": {"agree": 2, "disagree": 0, "too_close_to_tell": 1}}, "PBEsol against r²SCAN+rVV10": {"on_each_member's_sign": {"agree": 3, "disagree": 0}, "on_each_pair's_order": {"agree": 2, "disagree": 0, "too_close_to_tell": 1}, "mean_difference": -1.3, "mean_absolute_difference_as_percent_of_the_mean_size": 7.7, "mean_absolute_difference_in_changes_between_members_as_percent_of_their_mean_size": 72.5}, "LDA against r²SCAN+rVV10": {"on_each_member's_sign": {"agree": 3, "disagree": 0}, "on_each_pair's_order": {"agree": 3, "disagree": 0}, "mean_difference": -3.87, "mean_absolute_difference_as_percent_of_the_mean_size": 10.7, "mean_absolute_difference_in_changes_between_members_as_percent_of_their_mean_size": 20.6}}}, {"quantity": "the permittivity between fields of ±1 MV/cm along the most polarisable axis", "methods_and_checks": ["DFT in VASP at 0 K, in small ordered cells, from structures that the learned potential PET-MAD proposed. Each functional has its own relaxations. For such cells it has no check against measurements. A doped cell is one arrangement in one shape of cell, either of which can decide the sign of a change."], "members": [{"member": "Ba", "note": "As the cell repeats, its remaining Ti atoms form endless sheets of sites under 4 Å apart.", "r²SCAN+rVV10": 26.3, "PBEsol": 30.2, "LDA": 27.9}, {"member": "Ca", "note": "As the cell repeats, its remaining Ti atoms form endless sheets of sites under 4 Å apart. The field switches it in r²SCAN+rVV10 and the LDA. Its own record lists a doubt.", "r²SCAN+rVV10": 88.7, "PBEsol": 37.0, "LDA": 80.5}, {"member": "Sr", "note": "As the cell repeats, its remaining Ti atoms form endless sheets of sites under 4 Å apart. The field switches it in r²SCAN+rVV10 and the LDA. Its own record lists a doubt.", "r²SCAN+rVV10": 94.1, "PBEsol": 33.4, "LDA": 86.2}], "agreement": {"margin": 1.1, "all methods": {"on_each_member's_sign": {"agree": 3, "disagree": 0}, "on_each_pair's_order": {"agree": 2, "disagree": 1}}, "PBEsol against r²SCAN+rVV10": {"on_each_member's_sign": {"agree": 3, "disagree": 0}, "on_each_pair's_order": {"agree": 2, "disagree": 1}, "mean_difference": -36.2, "mean_absolute_difference_as_percent_of_the_mean_size": 55.6, "mean_absolute_difference_in_changes_between_members_as_percent_of_their_mean_size": 95.3}, "LDA against r²SCAN+rVV10": {"on_each_member's_sign": {"agree": 3, "disagree": 0}, "on_each_pair's_order": {"agree": 3, "disagree": 0}, "mean_difference": -4.83, "mean_absolute_difference_as_percent_of_the_mean_size": 8.5, "mean_absolute_difference_in_changes_between_members_as_percent_of_their_mean_size": 14.5}}}, {"quantity": "the gap, in eV", "methods_and_checks": ["DFT in VASP at 0 K, in small ordered cells, from structures that the learned potential PET-MAD proposed. Each functional has its own relaxations, but for the hybrids and any G₀W₀, which are on the r²SCAN+rVV10 structures. Of the checks against measurements that bear on such cells, HSE06 passed 1 and missed none, as the members' records say. A doped cell is one arrangement in one shape of cell, either of which can decide the sign of a change."], "members": [{"member": "Ba", "note": "As the cell repeats, its remaining Ti atoms form endless sheets of sites under 4 Å apart.", "r²SCAN+rVV10": 2.9, "PBEsol": 2.24, "LDA": 2.51, "HSE06": 3.91, "dielectric-dependent hybrid": 4.15}, {"member": "Ca", "note": "As the cell repeats, its remaining Ti atoms form endless sheets of sites under 4 Å apart. Its own record lists a doubt.", "r²SCAN+rVV10": 3.55, "PBEsol": 3.22, "LDA": 3.15, "HSE06": 4.78, "dielectric-dependent hybrid": 5.14}, {"member": "Sr", "note": "As the cell repeats, its remaining Ti atoms form endless sheets of sites under 4 Å apart. Its own record lists a doubt.", "r²SCAN+rVV10": 3.18, "PBEsol": 2.86, "LDA": 2.79, "HSE06": 4.38, "dielectric-dependent hybrid": 4.73}], "agreement": {"margin": 0.02, "all methods": {"on_each_member's_sign": {"agree": 3, "disagree": 0}, "on_each_pair's_order": {"agree": 3, "disagree": 0}}, "PBEsol against r²SCAN+rVV10": {"on_each_member's_sign": {"agree": 3, "disagree": 0}, "on_each_pair's_order": {"agree": 3, "disagree": 0}, "mean_difference": -0.437, "mean_absolute_difference_as_percent_of_the_mean_size": 13.6, "mean_absolute_difference_in_changes_between_members_as_percent_of_their_mean_size": 52.3}, "LDA against r²SCAN+rVV10": {"on_each_member's_sign": {"agree": 3, "disagree": 0}, "on_each_pair's_order": {"agree": 3, "disagree": 0}, "mean_difference": -0.393, "mean_absolute_difference_as_percent_of_the_mean_size": 12.3, "mean_absolute_difference_in_changes_between_members_as_percent_of_their_mean_size": 1.5}, "HSE06 against r²SCAN+rVV10": {"on_each_member's_sign": {"agree": 3, "disagree": 0}, "on_each_pair's_order": {"agree": 3, "disagree": 0}, "mean_difference": 1.15, "mean_absolute_difference_as_percent_of_the_mean_size": 35.7, "mean_absolute_difference_in_changes_between_members_as_percent_of_their_mean_size": 33.8}, "dielectric-dependent hybrid against r²SCAN+rVV10": {"on_each_member's_sign": {"agree": 3, "disagree": 0}, "on_each_pair's_order": {"agree": 3, "disagree": 0}, "mean_difference": 1.46, "mean_absolute_difference_as_percent_of_the_mean_size": 45.6, "mean_absolute_difference_in_changes_between_members_as_percent_of_their_mean_size": 52.3}}}]}